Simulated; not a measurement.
{"formula": "Cu2PdIn", "space_group": "F-43m", "property": "Bader charges", "method": {"name": "r²SCAN, with Bader's analysis of the density", "program": "our DFT code", "known_error": "In our tests on over 100 crystals, our DFT code's and VASP's mean charges of an element differed by 0.01 e in the median, and by about 0.3 e at most, in perchlorates, where our DFT code's match a calculation with all the electrons."}, "notes": ["Sites are numbered by element in the order of the structure's list, and are given only where an element's atoms differ by 0.05 e or more.", "A Bader charge is not an oxidation state: in a salt it's usually smaller, and in an alloy it also counts how the atoms share the space.", "Our own script averages the atoms' charges, and gives any maximum of the density on a bond between two like atoms of a non-metal or metalloid to those atoms.", "Electrons between the atoms, as in an electride, count as an atom's unless the density has a maximum there."], "values": {"mean_charges_e": {"Cu": 0.02, "Pd": -0.6, "In": 0.56}, "charges_of_unlike_sites_e": {"Cu1": -0.04, "Cu2": 0.07}, "mean_basin_volumes_Å3": {"Cu": 12.8, "Pd": 17.4, "In": 15.5}}, "structure": {"cell": {"a": 6.167}, "sites": [["Cu", "4a", 0, 0, 0], ["Cu", "4c", 0.25, 0.25, 0.25], ["Pd", "4b", 0.5, 0.5, 0.5], ["In", "4d", 0.75, 0.75, 0.75]], "relaxed_in": "r²SCAN", "starting_structure": "a calculated one from the Open Quantum Materials Database"}, "ground_state": {"method": "r²SCAN", "program": "our DFT code", "energy_above_hull_meV_per_atom": 99, "magnetic_order": "none"}, "run_times": {"this_property": ["Our DFT code, r²SCAN single point with Bader charges (4 atoms, 15×15×15 k-mesh): 28 s on 4 vCPUs (Intel Xeon)."]}}